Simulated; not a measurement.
{"formula": "NaScCr2O8·2H2O", "space_group": "C2/c", "property": "electric field gradients and quadrupole couplings", "method": {"name": "r²SCAN", "program": "dft", "known_error": "In our tests on 74 crystals, 83 quadrupole couplings of various elements lay typically 10% from the measured ones, and within 25% four times in five, though small ones can be far off."}, "notes": ["The gradients are for atoms at rest. Vzz is the tensor's principal value of largest size. A coupling is the size of eQVzz/h, for the isotope's tabulated quadrupole moment Q (Stone, IAEA, INDC(NDS)-0833, 2021). A site's number counts its element's sites in the structure's order.", "Our tests had no ²H. Where water or a CH₃, NH₃ or NH₄ group turns, a measured coupling is an average, and can be far smaller.", "The remaining notes are on the crystal's structure and ground state.", "In a chromate or an alkali metal's vanadate, the gap in r²SCAN can be too wide, as four were by 15 to 23% in our tests."], "caution": "Some of these results are doubtful; see the notes after them.", "structure": {"cell": {"a": 14.386, "b": 5.525, "c": 10.844, "beta": 111.59}, "sites": [["Na", "4e", 0, 0.6955, 0.25], ["Sc", "4c", 0.25, 0.25, 0], ["Cr", "8f", 0.0898, 0.2339, 0.4537], ["O", "8f", 0.0258, 0.2855, 0.1315], ["O", "8f", 0.1081, 0.2319, 0.6095], ["O", "8f", 0.1234, 0.0354, 0.9111], ["O", "8f", 0.1571, 0.4554, 0.4219], ["O", "8f", 0.22, 0.2677, 0.1765], ["H", "8f", 0.1525, 0.2743, 0.1786], ["H", "8f", 0.2283, 0.2236, 0.7344]], "relaxed_in": "r²SCAN", "starting_structure": "a calculated one from the Open Quantum Materials Database"}, "values": {"sites": {"Na": {"Vzz_1e21_V_per_m2": -0.17, "asymmetry": 0.74, "Vzz_axis": "at 42° to its shortest bond (to O)", "isotope": "23Na", "quadrupole_coupling_size_MHz": 0.427, "highest_NQR_line_MHz": 0.232}, "Sc": {"Vzz_1e21_V_per_m2": 0.53, "asymmetry": 0.56, "isotope": "45Sc", "quadrupole_coupling_size_MHz": 2.82, "highest_NQR_line_MHz": 0.585}, "Cr": {"Vzz_1e21_V_per_m2": 0.94, "asymmetry": 0.88, "isotope": "53Cr", "quadrupole_coupling_size_MHz": 3.39, "highest_NQR_line_MHz": 1.9}, "O1": {"Vzz_1e21_V_per_m2": 3.26, "asymmetry": 0.82, "isotope": "17O", "quadrupole_coupling_size_MHz": 2.02, "highest_NQR_line_MHz": 0.549}, "O2": {"Vzz_1e21_V_per_m2": 2.68, "asymmetry": 0.99, "isotope": "17O", "quadrupole_coupling_size_MHz": 1.66, "highest_NQR_line_MHz": 0.441}, "O3": {"Vzz_1e21_V_per_m2": 4.41, "asymmetry": 0.36, "isotope": "17O", "quadrupole_coupling_size_MHz": 2.73, "highest_NQR_line_MHz": 0.8}, "O4": {"Vzz_1e21_V_per_m2": 4.33, "asymmetry": 0.5, "isotope": "17O", "quadrupole_coupling_size_MHz": 2.68, "highest_NQR_line_MHz": 0.77}, "O5": {"Vzz_1e21_V_per_m2": -14.0, "asymmetry": 0.72, "isotope": "17O", "quadrupole_coupling_size_MHz": 8.64, "highest_NQR_line_MHz": 2.39}, "H1": {"Vzz_1e21_V_per_m2": 3.41, "asymmetry": 0.14, "isotope": "2H", "quadrupole_coupling_size_MHz": 0.236, "highest_NQR_line_MHz": 0.185}, "H2": {"Vzz_1e21_V_per_m2": 3.48, "asymmetry": 0.13, "isotope": "2H", "quadrupole_coupling_size_MHz": 0.24, "highest_NQR_line_MHz": 0.188}}}, "ground_state": {"method": "r²SCAN", "program": "dft", "energy_above_hull_meV_per_atom": 0, "magnetic_order": "none"}, "notes_on_the_results": {"notes": ["Where the asymmetry is near 1, Vzz's sign and axis say little."]}, "run_times": {"this_property": ["r²SCAN single point with electric field gradients (36 atoms, 98 k-points): 20 s on 16 vCPUs (Intel Xeon)."]}}